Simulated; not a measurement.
{"formula": "BaLaFeNbO6", "space_group": "I-4", "property": "band gap and magnetic moments under pressure", "method": {"name": "r²SCAN+U (U = 2.5 eV on Fe), from cells of slightly less and more volume with the shape and atoms relaxed, at 0 K", "program": "dft", "known_error": "In our tests of r²SCAN on nine mostly stiff crystals without moments, the gap's dE/d ln V was on average 1.0 eV from the measured one and its dE/dP 7 meV per GPa, though a soft crystal's error per GPa can be many times that, and those tests say nothing of a magnet's slopes."}, "notes": ["The remaining notes are on the crystal's structure and ground state.", "In our tests on oxides, the gap in r²SCAN with a U missed measured ones by 0.5 eV on average, and was about as often too wide as too narrow.", "r²SCAN+U can choose the wrong magnetic order, or give one to a crystal that really has none."], "caution": "Some of these results are doubtful; see the notes after them.", "structure": {"cell": {"a": 5.759, "c": 8.1}, "sites": [["Ba", "2a", 0, 0, 0], ["La", "2b", 0, 0, 0.5], ["Fe", "2c", 0, 0.5, 0.25], ["Nb", "2d", 0, 0.5, 0.75], ["O", "4f", 0, 0.5, 0.503], ["O", "8g", 0.1843, 0.2098, 0.7282]], "relaxed_in": "r²SCAN+U (U = 2.5 eV on Fe)", "starting_structure": "a calculated one from the Alexandria database"}, "values": {"gap_slope_with_pressure_meV_per_GPa": null, "gap_slope_with_log_volume_eV": null, "least_direct_gap_slope_with_log_volume_eV": null, "log_moment_slope_with_log_volume": null, "hydrostatic_bulk_modulus_GPa": null}, "ground_state": {"method": "r²SCAN+U", "program": "dft", "energy_above_hull_meV_per_atom": 39, "band_gap_eV": 1.96, "magnetic_order": "antiferromagnetic"}, "notes_on_the_results": {"notes": ["Under pressure the cell has a strain that costs next to nothing, so no slope is given.", "Its elastic constants didn't settle whether the structure is mechanically stable, and these results are for it with its symmetry kept.", "The remaining notes are on the crystal's structure and ground state.", "The lowest calculated mixture of competing phases rests on the fitted energy of Fe, with which that metal's compounds are usually off by 0.1 eV for each of its atoms, and seldom by over 0.3. Alloys and other metal-rich compounds of Fe are left out in r²SCAN+U, and one of them might lower the mixture."]}, "run_times": {"this_property": ["r²SCAN+U relaxation in a fixed cell, 7 runs (20 atoms, 168 k-points, spin-polarised, 8 steps): 5.3 to 6.4 min each on 16 vCPUs (AMD EPYC), summing to 41 min."]}}